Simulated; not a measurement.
{"material": "amorphous SiO₂/largely crystalline HfO₂ with an oxide layer of 75% Al and 25% Ti", "family": "dipole layers between amorphous silica and largely crystalline hafnia", "design": {"dopant": "Al", "codopant": "Ti", "share": 25}, "added_cations_1e14_per_cm2": {"Al": 5.44, "Ti": 1.81}, "method": "Learned potentials made this structure. NEP89 quenched the two films, and PET-MAD relaxed them, and then, with every mass set to 25 u, melted the middle of the stack at 5000 K, held it at 3200 K for 4.5 ps, cooled it to 1400 K in 9 ps and then to 100 K, and relaxed it. r²SCAN at 500 eV (PAW, Γ point, dipole correction) then relaxed it for up to 12 steps, towards 0.12 eV/Å. Atoms tagged 0 stayed where the potentials put them, and those tagged 2 moved as one body. The undoped stacks' and crystalline oxides' values were calculated beforehand in the DFT code, with the same PAW files. A threshold shift is the vacuum step of a blank, which is the same stack with a layer of HfO₂, less this stack's.", "check_against_measurements": "This method missed its check: for six elements, differences between mean shifts were 0.32 V off, where 0.25 was allowed and predicting no change gives 0.44. That supports a large change's direction, and not its size. The other quantities are unchecked. Measured with Al alone, in other stacks: +40 mV for each 10¹⁴/cm² (Suarez-Segovia et al., IEEE Electron Device Letters), and +0.12 V for 0.56 nm of its oxide (Zheng et al., IEEE Transactions on Electron Devices, 2022). Measured with Ti alone, in other stacks: about +0.25 V for 1 nm of its oxide (Maeng et al., Applied Physics Letters 96, 082905, 2010).", "limits": "There is no silicon channel, gate metal or fixed charge, and the layer was put at the interface by hand. The potentials have no explicit long-range electrostatics. PET-MAD's energies favour large dipoles more than r²SCAN's do, so it probably exaggerates differences between layers. The slab's free faces can set its gap. The melt's height is fixed by an assumed volume for each oxide, which the added thickness mostly repeats.", "note": "This is one small glass. Its step scatters from glass to glass by 0.6 to 1.2 V, depending on the layer, so only the mean of many is a prediction. A state's shares are as the DFT code divides it among the atoms, and another division would give other shares.", "zero_of_the_shifts": "The blank only adds HfO₂ to HfO₂, which should shift nothing, yet its vacuum step lies 0.26 ± 0.05 V from that of the stack with no layer, for an unknown cause. So the zero of these shifts is unsure by about that much, and those from the blank were mostly more negative than the measured ones.", "threshold_shift_of_all_cells_V": {"mean": 0.167, "standard_error": 0.069, "cells": 128, "mean_from_the_stack_with_no_layer": 0.431}, "r2SCAN": {"vacuum_step_hafnia_less_silica_eV": -1.931, "slab_gap_eV": 2.645, "highest_filled_state_shares": {"O": 0.94, "Si": 0.0, "Hf": 0.06, "Al": 0.0, "Ti": 0.0}, "lowest_empty_state_shares": {"O": 0.2, "Si": 0.02, "Hf": 0.0, "Al": 0.0, "Ti": 0.78}, "threshold_shift_V": 0.254, "largest_force_left_eV_per_angstrom": 0.107, "dopants": {"Al": {"effective_coordination_number": 3.92, "oxygen_bond_angstrom": 1.758, "share_of_its_oxygens_on_Si": 0.41, "share_of_its_oxygens_on_Hf": 0.55}, "Ti": {"effective_coordination_number": 3.86, "oxygen_bond_angstrom": 1.843, "share_of_its_oxygens_on_Si": 0.78, "share_of_its_oxygens_on_Hf": 0.11}}, "Si_O_Si_bridges": 40, "oxygens_on_one_Si": 16, "O_O_bonds": 0}, "structure_from_the_learned_potentials": {"cell_angstrom": [10.5, 10.5, 29.0], "elements": "O O O O Si O O Si Si Si O O Si O O O O Si Si O O O O O Si Si O Si O O O O O Si Si Si O Si Si Si Si O O O O O O Si O O O O O O O O O O Si Si Si O O Si O O Si O O O Si O O O Hf O O Hf O O O Hf O O Hf O Hf Hf O O O O Hf Hf Hf O O O Hf Hf O O O O O O O Hf Hf Hf Hf O O Hf Hf O O O O Hf O O Hf Hf O Hf O Hf O O O Hf O O O O O O Hf O O O O O Al Al O O O O O O O Al Al Al O Al O O O Ti Ti O O", "tags": "010010111110011101101110100110101000000001110010011010100001000001101110212112121222212221121112211222222211111112221111121121121212121222221211111111111111111111111", "positions_angstrom": [[6.782, 2.084, 7.626], [8.749, 8.483, 10.957], [2.41, 1.189, 8.424], [6.141, 0.869, 5.387], [1.198, 6.98, 11.949], [6.708, 7.78, 6.655], [4.959, 7.226, 12.286], [0.09, 0.944, 11.645], [10.385, 5.369, 9.925], [7.088, 9.129, 14.727], [2.045, 1.263, 15.064], [4.824, 8.987, 5.508], [7.979, 6.825, 7.073], [5.235, 2.236, 12.09], [4.474, 6.222, 9.972], [0.873, 6.618, 10.422], [10.348, 5.186, 8.308], [2.432, 0.436, 9.839], [8.247, 7.302, 9.962], [9.706, 1.882, 8.029], [1.465, 1.214, 10.833], [8.142, 9.29, 13.497], [8.899, 5.879, 10.337], [5.014, 4.557, 7.824], [5.221, 0.88, 11.229], [10.426, 5.354, 6.693], [1.465, 5.712, 6.241], [3.217, 0.218, 15.226], [2.097, 9.385, 9.483], [2.702, 5.34, 8.519], [0.207, 4.137, 10.896], [10.083, 3.88, 6.136], [4.689, 0.763, 15.56], [9.359, 0.531, 8.863], [7.016, 2.098, 6.014], [4.957, 0.007, 6.115], [5.346, 5.989, 5.565], [6.513, 0.741, 8.483], [1.21, 9.049, 8.147], [5.143, 7.518, 6.175], [9.977, 2.309, 6.482], [6.685, 7.192, 10.267], [0.292, 10.184, 12.596], [3.055, 9.819, 13.848], [9.336, 6.486, 6.198], [7.905, 10.429, 8.502], [3.838, 0.43, 10.575], [2.366, 6.455, 7.392], [0.948, 1.643, 6.148], [5.488, 10.069, 12.175], [6.238, 1.087, 10.017], [7.331, 5.355, 7.262], [7.97, 6.831, 12.934], [8.602, 1.874, 5.674], [4.101, 3.681, 10.22], [1.222, 7.476, 7.937], [6.362, 3.542, 5.613], [3.753, 7.246, 7.038], [2.174, 0.802, 6.828], [5.617, 6.354, 11.098], [5.979, 4.816, 6.543], [10.334, 9.829, 8.422], [5.356, 10.391, 7.712], [4.13, 4.898, 9.14], [1.809, 9.721, 6.799], [5.976, 4.846, 11.602], [4.742, 3.75, 11.753], [3.577, 0.885, 6.007], [9.466, 0.816, 10.46], [3.772, 4.224, 12.903], [8.823, 8.121, 12.548], [8.545, 7.534, 8.393], [7.65, 5.597, 21.787], [2.152, 4.106, 19.456], [2.398, 6.716, 22.084], [5.42, 4.301, 19.378], [1.432, 5.626, 12.788], [9.4, 1.465, 22.085], [6.039, 9.731, 18.493], [7.648, 8.124, 21.595], [9.957, 6.828, 19.94], [4.148, 4.133, 23.184], [4.14, 2.876, 21.6], [5.899, 8.089, 23.546], [2.398, 1.468, 22.085], [5.858, 1.756, 20.014], [5.9, 6.715, 22.078], [4.148, 9.382, 23.182], [2.401, 5.282, 23.613], [7.344, 7.714, 15.479], [2.844, 9.743, 16.527], [0.645, 8.123, 21.597], [7.473, 8.705, 19.481], [2.034, 7.496, 16.397], [2.51, 0.489, 18.094], [5.902, 5.281, 23.607], [0.646, 2.874, 21.602], [1.63, 2.3, 17.466], [5.235, 6.724, 15.474], [5.9, 1.466, 22.083], [9.399, 2.838, 23.555], [2.396, 8.09, 23.553], [5.898, 0.03, 23.61], [2.4, 0.032, 23.611], [4.148, 0.351, 21.791], [7.648, 2.873, 21.599], [2.755, 9.455, 19.426], [8.843, 3.714, 16.941], [0.646, 2.488, 19.305], [3.923, 3.026, 19.524], [3.952, 7.919, 19.303], [8.217, 7.614, 18.12], [5.451, 8.636, 14.42], [0.648, 9.378, 23.182], [7.649, 9.378, 23.18], [9.4, 0.028, 23.612], [0.626, 0.356, 18.771], [1.358, 5.732, 16.969], [5.917, 7.054, 19.826], [5.97, 0.75, 17.131], [8.595, 5.387, 15.832], [7.649, 0.348, 21.793], [0.903, 5.778, 18.881], [7.409, 2.885, 19.554], [9.398, 8.087, 23.55], [0.424, 8.957, 19.644], [4.24, 1.659, 18.018], [7.65, 4.132, 23.18], [10.236, 4.07, 18.361], [9.398, 5.281, 23.609], [7.838, 4.693, 18.718], [0.649, 4.13, 23.186], [2.46, 1.604, 20.001], [5.898, 2.841, 23.551], [2.504, 6.743, 19.926], [0.649, 0.347, 21.792], [0.651, 5.596, 21.793], [2.398, 2.84, 23.557], [9.401, 6.714, 22.08], [4.14, 8.126, 21.597], [9.225, 2.021, 19.901], [4.148, 5.599, 21.792], [7.325, 2.302, 17.522], [9.108, 9.64, 19.839], [1.311, 9.111, 13.46], [6.35, 5.627, 18.807], [10.325, 2.167, 12.651], [7.132, 10.33, 15.767], [1.048, 8.333, 14.981], [3.328, 6.273, 14.964], [1.408, 3.837, 14.494], [10.422, 7.719, 12.726], [9.064, 4.41, 13.381], [7.879, 5.498, 14.034], [1.149, 2.573, 15.731], [2.627, 4.98, 13.932], [0.925, 7.932, 18.048], [7.877, 6.702, 16.749], [6.188, 5.39, 14.505], [6.222, 6.08, 17.134], [2.349, 8.095, 12.293], [0.116, 3.92, 12.785], [4.379, 8.829, 12.832], [9.911, 2.557, 15.925], [3.954, 7.432, 17.369]]}, "structure_after_r2SCAN": {"cell_angstrom": [10.5, 10.5, 29.0], "elements": "O O O O Si O O Si Si Si O O Si O O O O Si Si O O O O O Si Si O Si O O O O O Si Si Si O Si Si Si Si O O O O O O Si O O O O O O O O O O Si Si Si O O Si O O Si O O O Si O O O Hf O O Hf O O O Hf O O Hf O Hf Hf O O O O Hf Hf Hf O O O Hf Hf O O O O O O O Hf Hf Hf Hf O O Hf Hf O O O O Hf O O Hf Hf O Hf O Hf O O O Hf O O O O O O Hf O O O O O Al Al O O O O O O O Al Al Al O Al O O O Ti Ti O O", "tags": "010010111110011101101110100110101000000001110010011010100001000001101110212112121222212221121112211222222211111112221111121121121212121222221211111111111111111111111", "positions_angstrom": [[6.782, 2.084, 7.626], [8.794, 8.497, 10.931], [2.41, 1.189, 8.424], [6.141, 0.869, 5.387], [1.236, 7.037, 11.918], [6.708, 7.78, 6.655], [4.977, 7.225, 12.288], [0.113, 0.987, 11.626], [10.408, 5.395, 9.919], [7.159, 9.186, 14.693], [2.196, 1.373, 14.959], [4.824, 8.987, 5.508], [7.979, 6.825, 7.073], [5.248, 2.247, 12.088], [4.493, 6.226, 9.962], [0.877, 6.661, 10.403], [10.348, 5.186, 8.308], [2.442, 0.439, 9.838], [8.266, 7.308, 9.961], [9.706, 1.882, 8.029], [1.479, 1.256, 10.804], [8.21, 9.336, 13.463], [8.919, 5.887, 10.343], [5.014, 4.557, 7.824], [5.233, 0.893, 11.225], [10.426, 5.354, 6.693], [1.465, 5.712, 6.241], [3.34, 0.304, 15.17], [2.101, 9.389, 9.483], [2.702, 5.34, 8.519], [0.273, 4.172, 10.887], [10.083, 3.88, 6.136], [4.814, 0.822, 15.525], [9.359, 0.531, 8.863], [7.016, 2.098, 6.014], [4.957, 0.007, 6.115], [5.346, 5.989, 5.565], [6.513, 0.741, 8.483], [1.21, 9.049, 8.147], [5.143, 7.518, 6.175], [9.977, 2.309, 6.482], [6.705, 7.216, 10.279], [0.345, 10.231, 12.576], [3.155, 9.866, 13.818], [9.336, 6.486, 6.198], [7.905, 10.429, 8.502], [3.835, 0.419, 10.616], [2.366, 6.455, 7.392], [0.948, 1.643, 6.148], [5.572, 10.08, 12.14], [6.221, 1.119, 10.001], [7.331, 5.355, 7.262], [8.016, 6.874, 12.915], [8.602, 1.874, 5.674], [4.102, 3.692, 10.23], [1.222, 7.476, 7.937], [6.362, 3.542, 5.613], [3.753, 7.246, 7.038], [2.174, 0.802, 6.828], [5.637, 6.36, 11.086], [5.979, 4.816, 6.543], [10.334, 9.829, 8.422], [5.356, 10.391, 7.712], [4.13, 4.898, 9.14], [1.809, 9.721, 6.799], [6.01, 4.853, 11.583], [4.772, 3.766, 11.748], [3.577, 0.885, 6.007], [9.472, 0.836, 10.461], [3.823, 4.257, 12.91], [8.878, 8.157, 12.523], [8.545, 7.534, 8.393], [7.807, 5.714, 21.758], [2.302, 4.198, 19.406], [2.555, 6.834, 22.054], [5.594, 4.392, 19.39], [1.509, 5.688, 12.752], [9.557, 1.582, 22.056], [6.206, 9.823, 18.451], [7.805, 8.241, 21.566], [10.106, 6.936, 19.925], [4.305, 4.25, 23.154], [4.297, 2.993, 21.571], [6.056, 8.206, 23.517], [2.555, 1.585, 22.056], [6.009, 1.861, 19.989], [6.057, 6.832, 22.049], [4.305, 9.499, 23.152], [2.558, 5.4, 23.584], [7.415, 7.783, 15.464], [2.935, 9.848, 16.476], [0.802, 8.24, 21.568], [7.63, 8.772, 19.432], [2.163, 7.598, 16.362], [2.676, 0.578, 18.065], [6.059, 5.398, 23.578], [0.804, 2.991, 21.573], [1.766, 2.359, 17.406], [5.334, 6.778, 15.439], [6.057, 1.582, 22.054], [9.556, 2.955, 23.526], [2.553, 8.207, 23.524], [6.056, 0.146, 23.581], [2.557, 0.148, 23.582], [4.305, 0.468, 21.762], [7.805, 2.99, 21.57], [2.923, 9.548, 19.387], [8.98, 3.79, 16.903], [0.797, 2.57, 19.258], [4.087, 3.122, 19.494], [4.108, 8.011, 19.269], [8.329, 7.624, 18.1], [5.534, 8.698, 14.383], [0.806, 9.496, 23.153], [7.806, 9.495, 23.151], [9.557, 0.145, 23.582], [0.795, 0.452, 18.77], [1.509, 5.822, 16.949], [6.062, 7.145, 19.799], [6.12, 0.836, 17.089], [8.694, 5.454, 15.794], [7.806, 0.466, 21.764], [1.052, 5.858, 18.847], [7.561, 2.976, 19.521], [9.555, 8.204, 23.52], [0.574, 9.046, 19.61], [4.399, 1.749, 17.985], [7.808, 4.248, 23.151], [10.381, 4.147, 18.316], [9.555, 5.398, 23.58], [7.982, 4.774, 18.668], [0.806, 4.247, 23.157], [2.629, 1.708, 19.969], [6.055, 2.958, 23.522], [2.65, 6.848, 19.893], [0.806, 0.464, 21.763], [0.808, 5.712, 21.764], [2.555, 2.957, 23.528], [9.558, 6.831, 22.051], [4.297, 8.242, 21.568], [9.384, 2.124, 19.885], [4.305, 5.716, 21.763], [7.481, 2.368, 17.491], [9.253, 9.718, 19.774], [1.389, 9.174, 13.426], [6.503, 5.717, 18.786], [10.369, 2.211, 12.641], [7.242, 10.388, 15.73], [1.154, 8.398, 14.946], [3.415, 6.359, 14.93], [1.48, 3.925, 14.475], [10.472, 7.76, 12.715], [9.144, 4.466, 13.355], [7.966, 5.545, 14.011], [1.272, 2.632, 15.681], [2.694, 5.068, 13.907], [1.061, 8.032, 18.012], [7.958, 6.756, 16.712], [6.279, 5.432, 14.489], [6.311, 6.134, 17.11], [2.389, 8.159, 12.246], [0.195, 3.96, 12.765], [4.438, 8.856, 12.79], [10.038, 2.628, 15.895], [4.077, 7.554, 17.333]]}, "run_times": ["melt and quench of 2 cells with the learned potential PET-MAD, 64 runs (165 atoms): 2,324 to 6,083 s each on 4 vCPUs (AMD EPYC, Intel Xeon).", "r²SCAN relaxation, 128 runs (165 atoms): 109 to 715 s each on 16 vCPUs (AMD EPYC, Intel Xeon).", "HSE06 single point, 4 runs (165 atoms): 461 to 932 s each on 16 vCPUs (AMD EPYC, Intel Xeon)."]}